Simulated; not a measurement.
{"material": "amorphous As₁₉Se₄₇Te₃₄", "family": "infrared chalcogenide glasses", "design": {"base": "Se", "second": "As", "second_percent": 19, "third": "Te", "third_percent": 34, "fourth": null, "fourth_percent": 0}, "nominal_atomic_percent": {"As": 19.0, "Se": 47.0, "Te": 34.0}, "method": "One cell of this glass, which learned potentials quenched from the melt and DFT then relaxed. One cell's values scatter about the glass's. The melts were cooled under a load, which was chosen to bring six trial glasses near their measured densities. So fast a quench leaves more disorder than a real glass has, and the composition may really crystallise or unmix. VASP then calculated the cells in r²SCAN+rVV10 at one k-point, without spin. A learned potential proposes how the ions follow a strain or a field, and directions in which it slides are pinned. That can leave one cell's modulus a fifth too high. The moduli are Voigt's averages, an upper bound. Neighbours are counted within 0.4 Å of the sum of their covalent radii but not across four-membered rings, and their means are over the atoms. The mean bond length averages each kind of bond's median. The formation energy is from the elements' crystals and molecules, with no correction. The electrons' responses are plain r²SCAN's. The spectrum is of independent electrons on a finer mesh, with the empty bands raised by HSE06's shift. Tauc's line is fitted where α is 100,000 to 400,000 per cm. The index is at 1550 nm, from that spectrum alone. The index leaves out the defects' absorption, below the Tauc gap or under 0.25 eV in r²SCAN. A nearly gapless cell's index can be a fifth from the others'.", "check_against_measurements": {"summary": "Against measurements on chalcogenide films and glasses, this method's mean error, and its root-mean-square error in a change, were: density 3% low and 4% (32 cases, and 1 with no value); Young's modulus 14% low and 20% (32 cases); index 7% high and 11% (18 cases); dielectric constant κ 4% high and 24% (8 cases, and 2 with no value); Tauc gap 22% low and 29% (27 cases). Over amorphous materials of all sorts, they were 1% high and 2% for 50 bond lengths, and 1% high and 13% for 53 coordination numbers. Between like materials the Tauc gap did no better than predicting no change. There were too few cases to judge dielectric constant κ. No formation energy or thermal conductivity was compared.", "properties": {"density": {"bar": "met", "least_change_taken_as_resolved": "10%"}, "Young's modulus": {"bar": "missed, with an error in a change of 20%, against a bar of 13% and 44% for predicting no change", "least_change_taken_as_resolved": "22%"}, "refractive index": {"bar": "missed, with an error in a change of 11%, against a bar of 3.5% and 22% for predicting no change", "least_change_taken_as_resolved": "13%"}, "mean bond length": {"bar": "missed, with an error in a change of 2.7% among films, against a bar of 2% and 22% for predicting no change", "least_change_taken_as_resolved": "4%"}, "mean coordination number": {"bar": "missed, with an error in a change of 13% (15% among films), against a bar of 10% and 69% for predicting no change", "least_change_taken_as_resolved": "17%"}}, "failed": {"Tauc gap, between like materials": "an error in a change of 29%, against a bar of 9% and 24% for predicting no change"}}, "atoms_in_the_cell": {"As": 18, "Se": 46, "Te": 33}, "density_g_per_cm3": 4.882, "youngs_modulus_gpa": 16.32, "mean_coordination": 2.247, "mean_bond_length_angstrom": 2.547, "formation_energy_ev_per_atom": 0.054, "bulk_modulus_gpa": 13.722, "shear_modulus_gpa": 6.269, "failures": [], "structure_from_the_learned_potential": {"cubic_cell_side_angstrom": 14.56, "positions_angstrom": {"As": [[12.973, 5.734, 0.518], [4.694, 2.2, 3.409], [0.244, 1.678, 4.221], [3.946, 8.86, 2.647], [11.707, 8.412, 3.174], [12.666, 0.288, 1.347], [10.115, 5.887, 12.73], [10.196, 2.704, 11.544], [8.667, 9.948, 4.618], [3.684, 5.36, 3.838], [6.947, 11.735, 6.875], [13.27, 0.757, 12.127], [11.789, 2.994, 4.964], [11.747, 12.253, 11.175], [4.527, 1.559, 7.761], [1.736, 13.755, 12.472], [13.652, 12.068, 5.153], [2.546, 1.225, 9.327]], "Se": [[7.492, 12.08, 4.496], [8.414, 9.788, 6.995], [13.835, 12.648, 9.934], [6.396, 3.895, 2.949], [10.0, 11.989, 9.458], [13.131, 3.007, 8.781], [0.38, 0.344, 2.205], [6.654, 14.155, 9.346], [4.562, 0.997, 1.338], [3.515, 6.634, 1.777], [0.455, 10.451, 3.957], [1.474, 9.767, 6.083], [3.643, 12.995, 13.774], [2.679, 9.623, 0.737], [12.787, 0.848, 5.341], [6.137, 10.455, 9.646], [11.447, 0.946, 10.529], [8.762, 5.254, 6.084], [8.98, 11.895, 1.422], [3.242, 3.168, 6.48], [6.832, 8.418, 4.247], [13.122, 13.033, 14.371], [12.015, 9.992, 11.788], [7.537, 3.3, 13.944], [2.679, 4.729, 9.866], [13.608, 3.695, 3.524], [0.511, 5.607, 13.872], [5.344, 7.416, 9.261], [11.807, 7.288, 13.622], [9.781, 7.849, 1.889], [4.891, 10.75, 6.161], [2.988, 13.687, 10.389], [13.752, 6.975, 8.307], [4.517, 14.305, 6.247], [5.875, 13.703, 1.828], [10.281, 2.373, 3.122], [2.735, 3.437, 2.721], [12.587, 1.969, 14.1], [1.66, 6.085, 4.934], [11.279, 7.079, 5.13], [6.265, 9.173, 2.053], [9.191, 7.147, 9.595], [0.928, 0.643, 7.622], [11.636, 4.632, 11.329], [13.674, 7.379, 2.119], [8.669, 3.031, 9.688]], "Te": [[13.661, 8.116, 6.0], [10.216, 5.238, 8.209], [7.037, 6.213, 10.677], [0.189, 2.654, 11.078], [8.205, 14.171, 0.761], [2.326, 10.363, 11.516], [0.243, 10.348, 9.62], [4.58, 1.995, 12.144], [13.038, 11.033, 1.477], [14.502, 6.998, 11.76], [8.955, 1.16, 6.707], [11.025, 13.24, 7.522], [11.591, 12.324, 3.408], [2.501, 7.602, 10.896], [4.45, 5.153, 7.905], [8.297, 8.986, 12.65], [7.329, 1.191, 11.146], [5.962, 4.917, 0.631], [9.935, 4.013, 0.169], [7.116, 3.29, 6.346], [5.92, 10.065, 13.406], [2.086, 13.359, 6.327], [1.826, 1.725, 13.349], [2.434, 12.101, 1.285], [4.103, 4.72, 12.068], [10.188, 10.827, 13.628], [3.795, 10.676, 8.525], [8.929, 0.335, 4.059], [0.119, 4.613, 7.626], [12.236, 10.63, 6.878], [3.087, 7.467, 6.538], [9.672, 5.365, 2.615], [6.296, 12.252, 11.423]]}}, "structure_relaxed_by_dft": {"cubic_cell_side_angstrom": 14.622, "positions_angstrom": {"As": [[13.201, 5.722, 0.307], [4.782, 2.097, 3.43], [0.378, 1.682, 4.363], [3.896, 8.853, 2.673], [11.93, 8.426, 2.913], [12.998, 0.128, 1.561], [10.249, 6.039, 12.874], [10.212, 2.753, 11.769], [8.701, 10.113, 4.428], [3.508, 5.281, 3.953], [7.104, 11.683, 6.935], [13.504, 0.816, 12.526], [11.859, 2.995, 4.78], [11.442, 12.176, 11.322], [4.388, 1.42, 7.659], [1.885, 13.924, 12.597], [13.788, 12.251, 5.082], [2.544, 1.303, 9.401]], "Se": [[7.445, 12.206, 4.554], [8.553, 9.731, 6.814], [13.641, 12.897, 10.43], [6.455, 3.857, 3.18], [9.838, 12.608, 9.435], [13.154, 2.795, 9.035], [0.634, 0.15, 2.508], [6.608, 14.332, 9.018], [4.756, 0.971, 1.303], [3.43, 6.577, 1.901], [0.372, 10.399, 4.057], [1.498, 9.764, 6.175], [3.754, 13.008, 13.876], [2.576, 9.566, 0.776], [12.89, 0.911, 5.363], [6.395, 10.436, 9.73], [11.519, 0.851, 11.154], [8.21, 5.471, 6.076], [9.034, 11.737, 1.352], [2.93, 3.043, 6.565], [6.884, 8.533, 4.119], [13.384, 13.056, 14.52], [11.66, 9.849, 11.378], [7.623, 3.445, 14.127], [2.618, 4.97, 9.792], [13.82, 3.587, 3.434], [0.76, 5.699, 13.833], [5.431, 7.326, 8.982], [12.046, 7.399, 13.636], [9.913, 7.783, 1.818], [4.986, 10.699, 6.314], [3.326, 13.997, 10.646], [13.38, 6.808, 8.364], [4.121, 14.222, 6.13], [6.026, 13.706, 1.768], [10.457, 2.272, 2.891], [2.808, 3.318, 2.694], [13.044, 1.999, 14.562], [1.417, 5.95, 5.005], [11.139, 7.433, 5.014], [6.17, 9.126, 1.926], [9.227, 7.311, 9.533], [0.825, 0.337, 7.965], [11.682, 4.654, 11.497], [13.856, 7.148, 2.13], [9.015, 2.922, 9.684]], "Te": [[13.448, 8.089, 6.17], [10.159, 5.781, 7.686], [7.124, 6.124, 10.405], [0.183, 2.689, 11.24], [8.396, 14.081, 0.717], [2.013, 10.576, 11.576], [0.141, 10.891, 9.429], [4.43, 2.291, 12.227], [13.029, 10.955, 1.492], [0.093, 6.807, 11.602], [9.237, 1.269, 6.562], [11.36, 13.63, 7.716], [11.637, 12.3, 3.405], [2.452, 7.961, 10.771], [4.337, 5.04, 7.789], [8.068, 8.94, 12.752], [7.158, 1.436, 10.719], [6.13, 4.959, 0.895], [10.092, 4.075, 0.157], [7.187, 3.189, 6.722], [5.896, 10.462, 13.405], [2.045, 12.943, 7.07], [2.012, 1.828, 13.611], [2.505, 12.06, 1.278], [4.1, 4.984, 11.899], [10.164, 10.573, 13.611], [4.001, 10.681, 8.697], [8.986, 0.358, 3.95], [14.451, 4.463, 7.683], [12.368, 11.06, 6.991], [2.922, 7.438, 6.428], [9.785, 5.329, 2.656], [6.556, 12.373, 11.382]]}}, "run_times": ["melt and quench on a learned NEP in LAMMPS, and an anneal on PET-MAD-S 1.6, 6 runs (97 to 103 atoms): 700 to 792 s each on 4 vCPUs (AMD EPYC).", "r²SCAN+rVV10 relaxation in VASP, 6 runs (97 to 103 atoms): 586 to 1,781 s each on 16 vCPUs (AMD EPYC, Intel Xeon).", "r²SCAN response to a field in VASP, 4 runs (97 to 103 atoms): 1,404 to 3,898 s each on 16 vCPUs (AMD EPYC, Intel Xeon).", "r²SCAN+rVV10 force constants in VASP, 4 runs (97 to 103 atoms): 451 to 1,008 s each on 16 vCPUs (AMD EPYC, Intel Xeon).", "r²SCAN+rVV10 elastic constants in VASP, 6 runs (97 to 103 atoms): 788 to 2,074 s each on 16 vCPUs (AMD EPYC, Intel Xeon).", "HSE06 levels in VASP, 4 runs (97 to 103 atoms): 169 to 262 s each on 16 vCPUs (AMD EPYC, Intel Xeon).", "r²SCAN optical spectrum in VASP, 4 runs (97 to 103 atoms): 485 to 580 s each on 16 vCPUs (AMD EPYC, Intel Xeon)."]}